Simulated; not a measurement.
{"formula": "TlCu(SO4)(OH)", "space_group": "P2_1/m", "property": "lattice thermal conductivity", "of": {"temperature_K": 600}, "method": {"name": "the phonons' Boltzmann equation by relaxation times, with three-phonon and isotope scattering but none by spins, and wave-like tunnelling between branches, on forces from r²SCAN+rVV10", "program": "The DFT code and phono3py 4.13, with our own scripts for the force constants", "known_error": "In our tests near 300 K, some in PBEsol, crystals that were too anharmonic for this method or had imaginary modes came out at 0.3 to 4 times the measured value."}, "notes": ["Hydrogen's zero-point motion is large, and its effect on the force constants is left out. An element's sites are numbered in the order in which the structure lists them.", "Wavevectors q are in the reciprocal axes of the conventional cell.", "The vibrations are calculated without spin–orbit coupling, which can shift them with such heavy atoms.", "The remaining notes are on the crystal's structure and ground state.", "Without a U, the gap in r²SCAN+rVV10 of a compound with moments on an open d shell can be several times too narrow.", "r²SCAN+rVV10 can choose the wrong magnetic order, or give one to a crystal that really has none."], "caution": "Some of these results are doubtful; see the notes after them.", "structure": {"cell": {"a": 4.442, "b": 5.809, "c": 8.77, "beta": 95.22}, "sites": [["Tl", "2e", 0.114, 0.25, 0.3963], ["Cu", "2a", 0, 0, 0], ["H", "2e", 0.4086, 0.25, 0.1072], ["S", "2e", 0.4864, 0.25, 0.7747], ["O", "2e", 0.1902, 0.25, 0.109], ["O", "2e", 0.6579, 0.25, 0.6396], ["O", "2e", 0.7094, 0.25, 0.9206], ["O", "4f", 0.3039, 0.0396, 0.783]], "relaxed_in": "r²SCAN+rVV10", "starting_structure": "a measured one from the Crystallography Open Database"}, "values": {"conductivity_W_per_m_K": null}, "ground_state": {"method": "r²SCAN+rVV10", "program": "dft", "energy_above_hull_meV_per_atom": 0, "magnetic_order": "antiferromagnetic", "kind_of_order_is_decided_in_this_method": false}, "notes_on_the_results": {"notes": ["The conductivity isn't settled, since the fitted force constants give imaginary phonons, among them one of 5i cm⁻¹ at q = (0, 0, 1/2) (in the Brillouin zone of P2_1/m), moving the atoms mostly along b, with 42% of its kinetic energy on O (16% on O4 and 11% on O2), 32% on Cu and 17% on S, which may be the fit's error or a real instability.", "With the imaginary modes simply left out, phono3py gives 0.68 W/(m K) at 600 K, as a mean over directions, with principal values from 0.39 to 0.99. That is by relaxation times and tunnelling, and without four-phonon scattering. It may be far off, and counts as no value. In our test in DFT, five real crystals with modes of up to 110i cm⁻¹ came out at 0.3 to 1.9 times their measured conductivities.", "The forces are those of the antiferromagnetic state that was calculated, at 0 K. Its spins then have less symmetry than the crystal, so the fit averages the force constants over their domains, and misses the harmonic forces by 0.3%. Heat that the spins carry is left out, and so is their scattering of phonons. That scattering would lower the lattice's part, above all where the spins are disordered. In our test at 300 K, MnF₂, MnO and MnTe, and NiO and Fe₂O₃ with a U, came out at 0.7 to 1.4 times their measured conductivities, but Cr₂O₃ at 3.4 times.", "In its harmonic spectrum, by frozen waves, a mode at Γ or on the zone's boundary is too soft, beside the calculation's noise, to be sure of its frequency or that it's real."]}, "run_times": {"this_property": ["Drawing of randomly displaced supercells: 3 s on 4 vCPUs (AMD EPYC).", "r²SCAN+rVV10 single point, 44 runs (spin-polarised): from 37 s (144 atoms, 4 k-points) to 2.4 min (180 atoms, 6 k-points) on 16 vCPUs (AMD EPYC), summing to 46 min.", "PBEsol+U single point, 2 runs (36 atoms, 20 k-points, spin-polarised): 33 to 46 s each on 4 vCPUs (AMD EPYC).", "PBEsol+U search for the lowest filling of the orbitals (36 atoms, 6 k-points, spin-polarised, light settings): 26 s on 4 vCPUs (AMD EPYC).", "PBEsol+U relaxation, 2 runs (36 atoms, spin-polarised): 41 s (20 k-points, 10 steps) and 48 s (108 k-points, 2 steps) on 16 vCPUs (AMD EPYC).", "PBEsol+U single point with band energies, 3 runs (36 atoms, 108 k-points, spin-polarised): from 57 s (bands at 28 k-points) to 85 s (bands at 79 k-points) on 16 vCPUs (AMD EPYC), summing to 3.5 min.", "PBEsol+U DFPT permittivity and Born charges with their ground state (36 atoms, 36 k-points, further k-points of its own for the field's response, spin-polarised): 90 s on 16 vCPUs (AMD EPYC).", "phono3py, harmonic phonons, after a fit of force constants to given forces (18 atoms, 385 q-points): 1.8 min on 16 vCPUs (Intel Xeon).", "phono3py, phonon Boltzmann transport by relaxation times with three-phonon scattering, after a fit of force constants to given forces (18 atoms, 385 q-points): 3.8 min on 16 vCPUs (AMD EPYC).", "Together these used 15 vCPU-hours."]}}